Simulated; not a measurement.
{"formula": "CaV4O10", "space_group": "Pmm2", "property": "relaxed structure and formation energy", "method": {"name": "r²SCAN+U (U = 1 eV on V)", "program": "dft", "known_error": "On oxides and halides with a U in our tests, it missed measured formation enthalpies by 0.03 eV per atom and volumes by 1% on average. Its competing phases and elements may have used any of our builds. Put on one zero, their energies agreed within 0.13 meV per atom in nine of ten, but about one magnetic run in fifty ended in another state."}, "notes": ["A learned potential took the relaxation's first steps, and DFT finished it. No distortion of lower symmetry was looked for, except any that an order of spins or orbitals brings, so the crystal may be unstable against one.", "The hull is built from a list of measured and predicted phases of these elements, in the same method. Most of those were relaxed by a learned potential and then loosely by DFT, which in a few left the potential's cell as it was.", "The energies of the metals with a U, and of O₂, F₂ and Cl₂, each have a shift that is fitted to measured formation enthalpies.", "A label such as V1 counts that element's sites, in the structure's order.", "The formation energy is relative to fcc Ca, V's fitted energy and O₂'s fitted energy.", "The relaxed crystal is itself among the listed phases, one from the Materials Project.", "Its gap is called direct or indirect in the zone of the magnetic cell, which is twice as large as the crystal's primitive cell and folds its bands.", "In our tests on six oxides and oxyhalides of Ti or V with one d electron, the gap in r²SCAN with a U was 0.1 to 0.7 eV too narrow in three, but about 0.8 too wide in the three whose measured gaps are only 0.1 to 0.2 eV.", "r²SCAN+U can choose the wrong magnetic order, or give one to a crystal that really has none.", "A U can give moments to a compound with one d electron that really has none, as it does the metal SrVO₃, and VO₂, whose ions really pair.", "With a U, an order of the d orbitals can distort a crystal far more than it really does."], "caution": "Some of these results are doubtful; see the notes after them.", "values": {"formation_energy_eV_per_atom": -2.562, "energy_above_hull_meV_per_atom": 39, "band_gap_eV": 0.32, "gap_is_direct": false, "least_direct_gap_eV": 0.36, "density_g_per_cm3": 3.45, "volume_Å3_per_atom": 12.95, "magnetic_order": "antiferromagnetic", "kind_of_order_is_decided_in_this_method": true, "net_moment_μB_per_formula_unit": 0.0, "dimensions_of_bonding": 3, "is_polar": true, "nearest_neighbours_Å": {"V–O": 1.57, "Ca–O": 2.33}, "neighbours": {"Ca": "8 O (2 at 2.33, 4 at 2.49 and 2 at 2.52 Å)", "V1": "5 O (1 at 1.57 and 4 at 1.78 to 2.00 Å) [VO₅ square pyramid]", "V2": "5 O (1 at 1.65 and 4 at 1.90 to 1.98 Å) [VO₅ square pyramid]", "O1": "2 V at 1.78 Å (147° apart)", "O2": "2 V at 1.90 Å (135° apart) and 2 Ca at 2.33 Å", "O3": "3 V (2 at 1.93 and 1 at 2.00 Å) and 1 Ca at 2.52 Å", "O4": "1 V at 1.57 Å", "O5": "1 V at 1.65 Å and 2 Ca at 2.49 Å", "O6": "3 V (2 at 1.89 and 1 at 1.98 Å)"}, "shortest_distances_of_other_pairs_Å": {"V–V": 3.05, "Ca–V": 3.35, "Ca–Ca": 3.58}, "lowest_mixture_of_other_formulas": [{"formula": "CaV2O6", "space_group": "C2/m", "share_of_atoms": 0.6, "formation_energy_eV_per_atom": -2.692, "structure_is_from": "the Materials Project"}, {"formula": "VO2", "space_group": "P2_1/c", "share_of_atoms": 0.4, "formation_energy_eV_per_atom": -2.465, "structure_is_from": "our own calculations"}], "energy_above_that_mixture_meV_per_atom": 39}, "structure": {"cell": {"a": 3.578, "b": 11.288, "c": 4.811}, "sites": [["Ca", "1a", 0, 0, 0], ["V", "2g", 0, 0.3491, 0.2209], ["V", "2h", 0.5, 0.1553, 0.4619], ["O", "1b", 0, 0.5, 0.3258], ["O", "1c", 0.5, 0, 0.31], ["O", "2g", 0, 0.1768, 0.3202], ["O", "2g", 0, 0.35, 0.8939], ["O", "2h", 0.5, 0.1276, 0.798], ["O", "2h", 0.5, 0.3217, 0.3333]], "relaxed_in": "r²SCAN+U (U = 1 eV on V)", "before_relaxation": {"source": "a calculated one from the Alexandria database", "space_group": "Amm2", "cell": {"a": 11.368, "b": 3.71, "c": 11.231}, "sites": [["Ca", "2a", 0, 0, 0], ["V", "4c", 0.1538, 0, 0.3014], ["V", "4c", 0.3512, 0, 0.8928], ["O", "2a", 0, 0, 0.3854], ["O", "2b", 0.5, 0, 0.8342], ["O", "4c", 0.1319, 0, 0.1547], ["O", "4c", 0.1768, 0, 0.8609], ["O", "4c", 0.3212, 0, 0.3503], ["O", "4c", 0.3653, 0, 0.0347]]}}, "notes_on_the_results": {"notes": ["The crystal's relaxation began in space group Amm2 with 15 atoms in the primitive cell, and didn't keep that symmetry.", "Through its 8 O, Ca shares faces with 2 Ca, edges with 4 V, and corners with 6 V. Through its 5 O, V1 shares edges with 2 V, and corners with 1 Ca and 3 V (V–O–V 142 to 147°). Through its 5 O, V2 shares edges with 2 Ca and 2 V, and corners with 2 Ca and 3 V (V–O–V 135 to 136°).", "Learned potentials relaxed some other structures of this formula and put them higher, and DFT didn't calculate them, so one may still be lower. The nearest is in space group Amm2, and is estimated to lie about 55 meV per atom higher.", "Occupations of the d shells' natural orbitals, out of 1 for each spin, with U = 1 eV on V: V2, majority 0.98, 0.35, 0.28, 0.27, 0.25 and minority 0.30, 0.25, 0.23 × 2, 0.11; V1, 0.39, 0.33 × 3, 0.21 in both spins.", "The electrons with a U may settle in several states, and this is the lowest that a search found in this cell. The orbitals with a U have less symmetry than the starting structure, and the atoms were free to follow."]}, "run_times": {"relaxation_and_ground_state": ["The learned potential PET-OMat, first guess at the structure, which DFT may not use (15 atoms): 9 s on 4 vCPUs (AMD EPYC).", "r²SCAN+U single point, 16 runs: from 14 s (15 atoms, 80 k-points, light settings) to 44 s (15 atoms, 168 k-points, spin-polarised, light settings) on 4 vCPUs (AMD EPYC), summing to 8.2 min.", "r²SCAN+U single point, 59 runs (spin-polarised): from 10 s (15 atoms, 108 k-points, light settings) to 2.8 min (30 atoms, 256 k-points) on 16 vCPUs, summing to 26 min.", "r²SCAN+U search for the lowest filling of the orbitals, 3 runs (spin-polarised, light settings): from 38 s to 53 s (both of those: 15 atoms, 12 k-points) on 4 vCPUs (AMD EPYC), summing to 2.2 min.", "r²SCAN+U relaxation, 18 runs: from 22 s (15 atoms, 216 k-points, 7 steps) to 3.0 min (30 atoms, 48 k-points, spin-polarised, 15 steps) on 16 vCPUs (AMD EPYC), summing to 22 min.", "r²SCAN+U single point with band energies, 2 runs (30 atoms, 96 k-points, spin-polarised): 68 s (bands at 42 k-points) and 1.7 min (bands at 124 k-points) on 16 vCPUs (AMD EPYC).", "Together these used 14 vCPU-hours."]}}